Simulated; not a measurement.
{"film": "amorphous InGaZnO₄ of low density (5.24 g/cm³)", "defect": "an oxygen vacancy", "method": "Plane-wave PAW DFT in VASP 6.6.1, with the potentials In_d, Ga_d_GW, Zn, O and H, at 450 eV, in a periodic amorphous cell of about 72 metal atoms, made self-consistent at the one k-point (¼, ¼, ¼). Each run begins with a rough one in PBEsol, which in a charged cell gives a BRMIX warning, as it starts from neutral atoms. Every run is a single point at a structure that r²SCAN relaxed in our DFT code, in a cell that a learned potential had quenched. A defect's structure is a minimum from a search about one site. It needn't be the lowest there, nor its charge the stable one. The cell has one defect for about 100 O, and a uniform background cancels any charge. Its O are matched to the perfect film's by the least movement, which also names any vacant site, and a distance from the defect is from the nearest of that site and its H. r²SCAN and LAK are meta-GGAs, and HSE06 is a screened hybrid. A quadrupole coupling, as NMR sees it, is C_Q = eQV_zz/h, where V_zz is the largest principal value in size of the electric field gradient at the nucleus, with the atoms at rest and no spin. η is that tensor's asymmetry, from 0 to 1, and near 1 the sign of C_Q means little. Q is 2.85783 for ²H, −25.58 for ¹⁷O, 772 for ¹¹⁵In, 107 for ⁷¹Ga and 122 for ⁶⁷Zn, in mb (Pyykkö, Mol. Phys. 116, 1328, 2018), the last good to 8%. The cores are frozen, so their polarisation is left out. The atoms described are any H, any hydroxyl's O, the nearest metal to any H on metal and, where electrons are trapped, the nearby metal or pair of metals whose spheres gain most s electrons in r²SCAN. Beside an H, those must also match the metals that hold the electrons in our DFT code. If that leaves no O or no metal, the most changed one is added, which is that within 4 Å whose 1s level the defect moves most, up or down. In, Ga and Zn count as bonded to O within 2.65, 2.35 and 2.5 Å, and to H within 2.45, 2.2 and 2.25, and H to O within 1.3.", "film's_making": "The film is modelled by 8 cubic, periodic and stoichiometric cells of 168 atoms, with no surface and no hydrogen of their own. A learned potential cooled each from a melt, at 10 K/ps from 1,900 to 700 K, in a swollen box that it then released, which left it less dense, with wider voids. r²SCAN relaxed the cells to zero pressure, though a cube keeps a shear stress of about 1 GPa, and aged them: it put a vacancy (neutral, and +2) or a proton at each O, or a hydride beside each metal atom, relaxed, undid that and relaxed again, and kept any form that was over 0.04 eV lower with no O–O or metal–metal bond. A wider search can still find lower ones. A sputtered or ALD film isn't made so, and its structure may differ.", "known_errors": "Against PySCF's r²SCAN with all electrons in 11 small molecules, the gradients at In, Ga and Zn were on average 10 to 12% too small with the usual potentials, and 2 to 4% with semicore ones, which free the next s and p shells. With either they were about 4% too small at O, and 3% too large at H. In four cells of amorphous InGaZnO₄, semicore potentials raised In's by 10%, Ga's by 9% and Zn's by 4%. No value here is corrected for that. In five defects' cells with the usual potentials, a cutoff of 600 eV or four k-points moved an element's in r²SCAN by under 1% on average. No larger cell was tried, and no second code has repeated a film.", "lab_check": "Against seven measured couplings of Zn, Ga and O in crystalline oxides and hydroxides, r²SCAN's median miss was 20%, which misses our bar of 15%, LAK's 20% and HSE06's 18%. r²SCAN's were 20 to 26% too small at three Ga, 43% at the one Zn, and up to 17% too large at three O. With semicore potentials, which we tried afterwards, its median miss was 18%. We found none at In or H, or in a film.", "series": "Quadrupole couplings: oxygen vacancies in amorphous InGaZnO₄ of low density (5.24 g/cm³)", "cell": {"name": "cell 6, site 159", "atoms_with_no_defect": "In24 Ga24 Zn24 O96", "side_Å": 13.49, "film's_density_g/cm³": 5.24}, "charge": "+2", "metals_about_the_vacant_site_in_the_perfect_film": "In2Ga", "atoms_within_4_Å_of_the_defect_or_described_below,_by_their_numbers_in_this_cell,_xyz_in_Å": "the vacant site: 0.00 0.00 0.00; In 19: 2.10 0.20 1.05; O 115: 1.91 1.04 -0.93; Ga 46: -1.76 -1.68 0.50; In 9: 1.07 -0.46 -2.27; O 79: 2.18 -1.67 0.09; O 152: 0.96 -0.29 2.75; O 154: -2.39 -1.34 -1.09; O 124: 0.22 -2.32 -1.92; O 129: -0.52 -2.93 0.77; O 76: -2.10 -0.97 2.09; O 119: -0.40 0.75 -3.00; Ga 44: 0.99 -3.01 -0.41; O 149: 1.71 2.29 1.61; In 5: 1.35 3.13 -0.42; O 159: -0.67 3.46 -0.98; Zn 60: -1.62 -2.30 -2.62", "nuclei": [{"nucleus": "¹⁷O of atom 154", "is": "the most changed O within 4 Å", "neighbours_(and_how_many_O_each_metal_has)": "Ga at 1.75 Å (3 O), Ga at 1.90 Å (4 O), Zn at 1.96 Å (4 O)", "from_the_defect_Å": 2.95, "in_the_perfect_film": "Ga at 1.83 Å (4 O), Ga at 1.85 Å (4 O), Zn at 1.94 Å (4 O)", "moved_from_there_Å": 0.16, "in_the_perfect_film_in_r²SCAN": {"C_Q_MHz": 5.35, "η": 0.54}, "C_Q_MHz": {"r²SCAN": -5.22, "LAK": -4.89, "HSE06": -5.38}, "η": {"r²SCAN": 0.74, "LAK": 0.65, "HSE06": 0.77}}, {"nucleus": "⁷¹Ga of atom 46", "is": "the most changed metal within 4 Å", "neighbours": "O at 1.75, 1.77 and 1.79 Å; nearest metal Zn at 3.19 Å", "from_the_defect_Å": 2.48, "in_the_perfect_film": "O at 1.82, 1.83, 1.85 and 1.87 Å; nearest metal Ga at 3.04 Å", "moved_from_there_Å": 0.67, "in_the_perfect_film_in_r²SCAN": {"C_Q_MHz": 12.6, "η": 0.35}, "C_Q_MHz": {"r²SCAN": 61.9, "LAK": 61.9, "HSE06": 64.6}, "η": {"r²SCAN": 0.32, "LAK": 0.32, "HSE06": 0.33}}], "other_atoms_within_4_Å": {"columns": "the atom (and its neighbours), its distance from the defect in Å, C_Q in MHz in the perfect film in r²SCAN, the same here in r²SCAN, LAK and HSE06, and η here in r²SCAN", "rows": ["In 19 (5 O, was 6 O) 2.35 100 92 91 97 0.89", "O 115 (In3Ga) 2.37 -2.41 0.75 0.79 0.76 0.83", "In 9 (4 O, was 5 O) 2.55 93 335 330 356 0.30", "O 79 (In2Ga) 2.74 3.98 4.37 4.07 4.61 0.74", "O 152 (In4) 2.92 3.09 -2.65 -2.40 -2.83 0.80", "O 124 (InGaZn) 3.02 5.18 5.38 5.02 5.58 0.18", "O 129 (InGa2) 3.07 4.88 4.93 4.47 5.19 0.32", "O 76 (InGa2) 3.12 5.06 5.46 5.13 5.64 0.73", "O 119 (In2Ga) 3.12 5.43 4.98 4.43 5.27 0.77", "Ga 44 (4 O) 3.19 -18.2 -22.4 -22.3 -23.4 0.65", "O 149 (In3Zn) 3.28 -2.66 2.96 2.65 3.17 0.80", "In 5 (5 O) 3.43 -124 187 184 197 0.86", "O 159 (In2GaZn) 3.66 -4.23 -4.24 -3.87 -4.49 0.50", "Zn 60 (4 O) 3.84 26.5 24.4 24.7 24.6 0.48"]}, "run_times": ["r²SCAN ground state, with core levels and field gradients, in VASP, 2 runs (167 to 168 atoms): 827 to 922 s each on 16 vCPUs (AMD EPYC).", "LAK ground state, with core levels and field gradients, in VASP (167 atoms): 901 s on 16 vCPUs (AMD EPYC).", "HSE06 ground state, with core levels and field gradients, in VASP (167 atoms): 3,355 s on 16 vCPUs (AMD EPYC)."]}